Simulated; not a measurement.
{"property": "XPS core-level shifts at a defect", "host": "4H-SiC", "formula": "SiC", "space_group": "P6_3mc", "defect": "Ti on a site of Si next to an interstitial H", "symbol": "Ti_Si–H_i(-1)", "charge": -1, "series": ["Core-level shifts of Ti in 4H-SiC", "Core-level shifts of the host's atoms around a guest on a site of Si next to an interstitial H in 4H-SiC"], "method": "Every value is calculated by DFT, and not measured, in the plane-wave PAW program VASP 6.6.1. The cell has 160 sites, on a lattice from r²SCAN in our DFT code, with one mean-value k-point, a cutoff of 410 eV and the PAW files C, H, Si_GW and Ti_sv. The start is the lowest state of this charge in an earlier search of many sites, shapes and spins, in r²SCAN and HSE06. Its relaxation is in the meta-GGA r²SCAN, as a closed shell. That state's bonds, charges and core levels are used to choose at most three atoms, within 5.5 Å of the defect. On that structure, r²SCAN, the screened hybrid HSE06 and the GGA PBEsol give each one's binding energy as the difference of two total energies (ΔSCF), without and with a whole core hole. Its electron leaves the cell, the valence electrons relax, and the atoms and the other core electrons are held. The hole has no spin, and there is no spin–orbit coupling. Such an energy holds a constant of the PAW file, so only its shift is given, from a reference in the same supercell. Our own code aligns each cell with the perfect one by its far atoms' core levels, and takes out the potential of a charged defect's images, as Kumagai and Oba's point charges (Phys. Rev. B 89, 195205) in the crystal's calculated static permittivity. Bader charges are from critic2, with the smooth valence density summed in the whole density's basins, so they can differ from all-electron ones. The warm-ups start from neutral atoms' density, which in a charged cell draws a harmless warning from VASP's mixer (BRMIX).", "definitions": "A positive shift is to a higher binding energy. It's that between two peaks of one sample, with one Fermi level, in the limit of few defects. A defect that moves the Fermi level also moves all the peaks together, which isn't counted. A charged defect's own potential is counted, with no screening by free carriers or by a nearby defect of the other sign. The initial-state part is from the Kohn–Sham core level in the ground state, and the screening part is the rest, which is negative where the electrons screen the hole better than at the reference. The final state is the one that an SCF with a closed shell reached, and there are no satellites, widths or intensities. Few atoms lie beside a dilute defect, so a shift doesn't show that its peak could be seen. A small v is a vacancy.", "lab_check": "This method missed its lab check, whose mark was a mean miss of 25%. On 36 shifts of a host's atom with one or two known bonds changed, r²SCAN's mean miss was 0.63 eV, or 56% of the measured shifts' mean size (59% in HSE06 and 52% in PBEsol). Of the 34 that were measured at 0.3 eV or more, it gave 33 the right sign and 1 almost no shift, but it gave the smaller shift of Si–H in silicon the wrong sign. All are lines of O, C, Si, Ge or As, so no metal's line was checked, and none was measured at a lone defect in a bulk crystal. They are of the same bond at a surface, at an interface or in a film, where its strain, screening and charge differ. Our shift was too large in 13 of the 14 where our defect was charged (mostly O–H), and too small in 15 of the 22 where it was neutral. On 6 shifts between two forms of a guest, mostly in heavily doped or implanted samples, r²SCAN's mean miss was 2.55 eV (89%), with every sign right. Most of that miss is from two shifts in SiO₂ between forms of opposite charge, which it made about 2.5 times too large.", "known_error": "In our tests in r²SCAN, a cell about twice as large moved 35 shifts at 16 charged defects by a mean 0.02 eV (1.5% of their mean size) and at most 0.08, and 12 shifts at 6 neutral ones by a mean 0.04 eV (6%) and at most 0.15, at a deep defect in silicon. A cutoff of 600 eV with harder PAW files for the light elements moved 20 shifts by a mean 0.01 eV (0.7%). Like atoms' core levels in the perfect cells differ by up to 0.04 eV, and mostly by under 0.01, so a shift of under 0.1 eV means little. Searching 61 defects again, with three times the random moves, found a lower state at 7 of their 183 stable charges (4%).", "notes": ["H has no core level.", "In our tests on a few gas molecules, the frozen core of this PAW file for Si made Si 2p shifts about 10% larger than all-electron ΔSCF's in PySCF with bonds to F or Cl, and about 20% with bonds to O."], "lines": [{"line": "Ti 2p", "atom": "Ti2", "which": "the defect's own Ti", "neighbours_in_r²SCAN": "1 H at 1.74 Å and 4 C at 2.02 to 2.09 Å", "Bader_charge_in_r²SCAN_e": 1.78, "against": "the line of Ti_Si(0) in the same crystal", "shift_eV": {"r²SCAN": -0.52, "HSE06": -0.55, "PBEsol": -0.49}, "agreement_between_methods": "The three methods agree on the sign. They span 0.06 eV, or 12% of their mean size.", "parts_in_r²SCAN_eV": {"initial_state": -0.52, "screening": 0.0}, "alignment_and_images_included_in_r²SCAN_eV": -0.32, "reference_sites_in_r²SCAN": [{"neighbours": "4 C at 2.00 to 2.02 Å", "Bader_charge_e": 1.77}]}, {"line": "C 1s", "atom": "C6", "which": "the C whose bonds the defect changes most, or one of several such, which is on or near a site of its own, 2.0 Å from the nearest part of the defect", "neighbours_in_r²SCAN": "3 Si at 1.84 to 1.86 Å and 1 Ti at 2.02 Å", "Bader_charge_in_r²SCAN_e": -2.52, "against": "the line of C on the same kind of site in the perfect crystal", "shift_eV": {"r²SCAN": -1.05, "HSE06": -1.06, "PBEsol": -0.99}, "shift_from_the_mean_line_of_all_its_sites_eV": {"r²SCAN": -1.07, "HSE06": -1.08, "PBEsol": -1.01}, "agreement_between_methods": "The three methods agree on the sign. They span 0.07 eV, or 7% of their mean size.", "parts_in_r²SCAN_eV": {"initial_state": -0.89, "screening": -0.16}, "alignment_and_images_included_in_r²SCAN_eV": -0.29, "reference_sites_in_r²SCAN": [{"is_this_atom's": true, "share": 0.5, "neighbours": "4 Si at 1.88 to 1.90 Å", "Bader_charge_e": -2.73, "shift_from_the_mean_eV": -0.03}, {"share": 0.5, "neighbours": "4 Si at 1.89 Å", "Bader_charge_e": -2.73, "shift_from_the_mean_eV": 0.03}]}, {"line": "Si 2p", "atom": "Si5", "which": "of the Si at and around the defect, the one with the largest initial-state shift, which is on or near a site of its own, 1.9 Å from the nearest part of the defect", "neighbours_in_r²SCAN": "4 C at 1.86 to 1.92 Å", "Bader_charge_in_r²SCAN_e": 2.75, "against": "the line of Si on the same kind of site in the perfect crystal", "shift_eV": {"r²SCAN": -0.46, "HSE06": -0.45, "PBEsol": -0.45}, "shift_from_the_mean_line_of_all_its_sites_eV": {"r²SCAN": -0.47, "HSE06": -0.47, "PBEsol": -0.47}, "agreement_between_methods": "The three methods agree on the sign. They span 0.01 eV, or 2% of their mean size.", "parts_in_r²SCAN_eV": {"initial_state": -0.4, "screening": -0.06}, "alignment_and_images_included_in_r²SCAN_eV": -0.29, "reference_sites_in_r²SCAN": [{"is_this_atom's": true, "share": 0.5, "neighbours": "4 C at 1.88 to 1.89 Å", "Bader_charge_e": 2.74, "shift_from_the_mean_eV": -0.02}, {"share": 0.5, "neighbours": "4 C at 1.89 to 1.90 Å", "Bader_charge_e": 2.73, "shift_from_the_mean_eV": 0.02}]}], "structure_in_r²SCAN": {"shape": "One H lies between the sites, with 1 Ti at 1.74 Å and 3 Si at 1.86 to 1.88 Å. One Ti lies on a 4-fold site of Si, with 1 H at 1.74 Å and 4 C at 2.02 to 2.09 Å. Those two atoms are 1.74 Å apart. The site of Si that holds Ti is of kind 1 of 2, which has 4 C at 1.88 to 1.89 Å in the perfect crystal.", "largest_force_eV_per_Å": 0.01, "triplet_above_the_closed_shell_at_this_structure_and_k_point_eV": 2.5, "nearest_and_most_shifted_atoms": {"columns": "atom, x, y and z (Å from the defect's middle), Bader charge (e), and initial-state shift (eV; C 1s, Si 2p and Ti 2p) from its own site in the perfect crystal, or for one of the defect's own atoms from its reference", "rows": ["H1 0.701 0.405 0.320 -0.60 –", "Ti2 -0.701 -0.405 -0.320 +1.78 -0.52", "Si3 0.750 0.434 2.178 +2.74 -0.40", "Si4 2.271 -0.431 -0.280 +2.75 -0.40", "Si5 0.761 2.184 -0.280 +2.75 -0.40", "C6 0.888 -1.444 -1.000 -2.52 -0.89", "C7 -0.808 1.493 -0.999 -2.52 -0.88", "C8 -0.820 -0.474 1.730 -2.53 -0.88", "C9 -2.425 -1.398 -0.950 -2.61 -0.93", "C10 2.326 -0.466 1.619 -2.72 -0.48", "C11 0.759 2.250 1.618 -2.72 -0.49", "C12 2.327 1.346 -0.946 -2.72 -0.48", "Si13 -0.787 1.360 -2.837 +2.74 -0.37", "Si14 0.784 -1.360 -2.838 +2.74 -0.37", "Si15 0.768 -3.139 -0.301 +2.75 -0.38", "C16 -0.779 -0.448 -3.425 -2.73 -0.17", "C17 0.766 0.443 4.118 -2.73 -0.48", "C18 0.768 4.000 -0.910 -2.73 -0.48"]}, "references": {"Ti_Si(0)": "One Ti lies on a 4-fold site of Si, with 4 C at 2.00 to 2.02 Å. The site of Si that holds Ti is of kind 1 of 2, which has 4 C at 1.88 to 1.89 Å in the perfect crystal."}, "primitive_cell_Å": ["3.0779 0.0000 0.0000", "-1.5390 2.6655 0.0000", "0.0000 0.0000 10.0772"], "supercell_matrix": [[0, 4, 0], [2, -1, -1], [-5, -2, 0]], "nearest_image_Å": 12.3}, "run_times": ["r²SCAN relaxation in VASP, with core levels and a triplet's single point, 2 runs (160 to 161 atoms): 390 to 411 s each on 16 vCPUs (AMD EPYC, Intel Xeon).", "r²SCAN relaxation of the perfect cell in VASP, with core levels and Bader charges (160 atoms): 369 s on 16 vCPUs (AMD EPYC).", "r²SCAN single point in VASP, and its Bader charges in critic2, 3 runs (160 to 161 atoms): 176 to 319 s each on 16 vCPUs (AMD EPYC).", "r²SCAN single points without a core hole and with each, in VASP, from a semilocal warm-up, 4 runs (160 to 161 atoms): 379 to 1,145 s each on 16 vCPUs (AMD EPYC, Intel Xeon).", "HSE06 single point without a core hole, in VASP, from a semilocal warm-up, 3 runs (160 to 161 atoms): 400 to 651 s each on 16 vCPUs (AMD EPYC).", "HSE06 single point with a core hole, in VASP, from a semilocal warm-up, 8 runs (160 to 161 atoms): 397 to 1,147 s each on 16 vCPUs (AMD EPYC, Intel Xeon).", "PBEsol single points without a core hole and with each, in VASP, from a semilocal warm-up, 4 runs (160 to 161 atoms): 191 to 348 s each on 16 vCPUs (AMD EPYC, Intel Xeon).", "PBEsol single point without a core hole, in VASP, from a semilocal warm-up (160 atoms): 72 s on 16 vCPUs (AMD EPYC)."]}